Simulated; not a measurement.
{"formula": "AcCoSn2", "space_group": "Cmcm", "property": "Bader charges", "method": {"name": "r²SCAN, with Bader's analysis of the density", "program": "our DFT code", "known_error": "In our tests on over 100 crystals, our DFT code's and VASP's mean charges of an element differed by 0.01 e in the median, and by about 0.3 e at most, in perchlorates, where our DFT code's match a calculation with all the electrons."}, "notes": ["Sites are numbered by element in the order of the structure's list, and are given only where an element's atoms differ by 0.05 e or more.", "A Bader charge is not an oxidation state: in a salt it's usually smaller, and in an alloy it also counts how the atoms share the space.", "Our own script averages the atoms' charges, and gives any maximum of the density on a bond between two like atoms of a non-metal or metalloid to those atoms.", "Electrons between the atoms, as in an electride, count as an atom's unless the density has a maximum there.", "The values leave out spin–orbit coupling.", "The remaining notes are on the crystal's structure and ground state.", "r²SCAN puts the magnetic metals Cr, Fe and Co too low in energy beside many of their compounds, so one that has been made can seem unstable, most of all where that element is among its competing phases."], "caution": "The crystal's structure or ground state is in some doubt; see the notes after the results.", "structure": {"cell": {"a": 4.659, "b": 18.937, "c": 4.606}, "sites": [["Ac", "4c", 0, 0.111, 0.25], ["Co", "4c", 0, 0.3199, 0.25], ["Sn", "4c", 0, 0.4542, 0.25], ["Sn", "4c", 0, 0.75, 0.25]], "relaxed_in": "r²SCAN", "starting_structure": "a calculated one, made by putting other elements into a structure from the Materials Project or the Crystallography Open Database and relaxing it with the learned potential PET-OMat"}, "values": {"mean_charges_e": {"Ac": 1.64, "Co": -0.43, "Sn": -0.61}, "charges_of_unlike_sites_e": {"Sn1": -0.82, "Sn2": -0.39}, "mean_basin_volumes_Å3": {"Ac": 26.9, "Co": 17.2, "Sn": 28.7}}, "ground_state": {"method": "r²SCAN", "program": "our DFT code", "energy_above_hull_meV_per_atom": 8, "magnetic_order": "antiferromagnetic"}, "notes_on_the_results": {"notes": ["The remaining notes are on the crystal's structure and ground state.", "Only some starts reach its moments, and DFT often gives such a metal moments that the real one lacks, so this one's may not be real.", "In its magnetic order, a distortion strains the crystal by up to 0.2% and shifts atoms by up to 0.01 Å, which is averaged out in the structure that is given."]}, "run_times": {"this_property": ["Our DFT code, r²SCAN single point with Bader charges (16 atoms, 240 k-points, spin-polarised): 3.2 min on 16 vCPUs (Intel Xeon)."]}}